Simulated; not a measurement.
{"material": "amorphous As₈Se₉₂", "family": "selector and phase-change alloys", "design": {"base": "Se", "second": "As", "second_percent": 8, "third": null, "third_percent": 0, "fourth": null, "fourth_percent": 0}, "nominal_atomic_percent": {"As": 8.0, "Se": 92.0}, "method": "One cell of this glass, which learned potentials quenched from the melt and DFT then relaxed. One cell's values scatter about the glass's. The melts were cooled under a load, which was chosen to bring six trial glasses near their measured densities. So fast a quench leaves more disorder than a real glass has, and the composition may really crystallise or unmix. VASP then calculated the cells in r²SCAN+rVV10 at one k-point, without spin. A cell counts as relaxed if no force is over 0.15 eV/Å. A learned potential proposes how the ions follow a strain or a field, and directions in which it slides are pinned. That can leave one cell's modulus a fifth too high. The moduli are Voigt's averages, an upper bound. Neighbours are counted within 0.4 Å of the sum of their covalent radii but not across four-membered rings, and their means are over the atoms. The mean bond length averages each kind of bond's median. The formation energy is from the elements' crystals and molecules, whose runs had their own cutoff and k-meshes, with no correction. The electrons' responses are plain r²SCAN's. The spectrum is of independent electrons on a finer mesh, with the empty bands raised by HSE06's shift. Tauc's line is fitted where α is 100,000 to 400,000 per cm. The index is at 1550 nm, from that spectrum alone. The index leaves out the defects' absorption, below the Tauc gap or under 0.25 eV in r²SCAN. A nearly gapless cell's index can be a fifth from the others'.", "check_against_measurements": {"summary": "Against measurements on chalcogenide films and glasses, this method's mean error, and its root-mean-square error in a change, were: density 3% low and 4% (32 cases, and 1 with no value); Young's modulus 14% low and 20% (32 cases); index 7% high and 11% (18 cases); dielectric constant κ 4% high and 24% (8 cases, and 2 with no value); Tauc gap 22% low and 29% (27 cases). Over amorphous materials of all sorts, they were 1% high and 2% for 50 bond lengths, and 1% high and 13% for 53 coordination numbers. Between like materials the Tauc gap did no better than predicting no change. There were too few cases to judge dielectric constant κ. No formation energy or thermal conductivity was compared.", "properties": {"density": {"bar": "met", "least_change_taken_as_resolved": "10%"}, "Young's modulus": {"bar": "missed, with an error in a change of 20%, against a bar of 13% and 44% for predicting no change", "least_change_taken_as_resolved": "22%"}, "refractive index": {"bar": "missed, with an error in a change of 11%, against a bar of 3.5% and 22% for predicting no change", "least_change_taken_as_resolved": "13%"}, "mean bond length": {"bar": "missed, with an error in a change of 2.7% among films, against a bar of 2% and 22% for predicting no change", "least_change_taken_as_resolved": "4%"}, "mean coordination number": {"bar": "missed, with an error in a change of 13% (15% among films), against a bar of 10% and 69% for predicting no change", "least_change_taken_as_resolved": "17%"}}, "failed": {"Tauc gap, between like materials": "an error in a change of 29%, against a bar of 9% and 24% for predicting no change"}}, "atoms_in_the_cell": {"As": 8, "Se": 92}, "density_g_per_cm3": 4.168, "youngs_modulus_gpa": 10.443, "mean_coordination": 2.1, "mean_bond_length_angstrom": 2.374, "formation_energy_ev_per_atom": 0.069, "static_dielectric_constant": 10.98, "refractive_index": 2.666, "tauc_gap_ev": 1.376, "bulk_modulus_gpa": 10.178, "shear_modulus_gpa": 3.929, "electronic_dielectric_constant": 7.022, "hse06_gap_between_levels_at_gamma_ev": 1.744, "failures": [], "structure_from_the_learned_potential": {"cubic_cell_side_angstrom": 14.625, "positions_angstrom": {"As": [[1.408, 7.083, 10.958], [10.914, 3.294, 4.214], [3.779, 7.64, 5.133], [14.453, 10.71, 8.784], [5.739, 9.946, 13.659], [2.581, 10.972, 4.36], [0.432, 3.923, 9.934], [3.553, 13.469, 6.762]], "Se": [[14.069, 3.087, 7.859], [7.141, 8.088, 13.041], [0.75, 6.499, 1.367], [5.723, 2.184, 10.572], [1.853, 9.497, 7.96], [11.632, 6.855, 14.482], [4.688, 4.998, 0.626], [8.049, 10.328, 5.144], [9.342, 7.582, 10.061], [14.5, 1.984, 2.078], [8.587, 8.425, 1.77], [4.482, 7.135, 1.457], [13.016, 7.093, 9.189], [13.835, 11.721, 6.682], [14.409, 11.992, 13.298], [13.83, 8.549, 4.661], [2.89, 11.339, 0.705], [9.053, 12.285, 5.943], [10.791, 2.696, 1.877], [2.044, 5.542, 12.652], [12.749, 8.44, 12.902], [10.878, 11.277, 0.745], [8.49, 4.855, 14.489], [2.505, 0.73, 11.642], [4.554, 11.636, 5.565], [4.049, 10.36, 2.46], [0.058, 10.233, 11.843], [12.587, 5.057, 4.149], [9.906, 2.605, 7.161], [8.722, 5.858, 4.536], [13.562, 0.918, 8.563], [9.769, 10.305, 2.586], [7.147, 8.098, 10.623], [13.831, 6.233, 7.217], [8.362, 8.788, 6.904], [10.989, 9.888, 12.341], [10.636, 9.566, 10.046], [11.762, 1.477, 10.997], [12.26, 12.904, 12.779], [9.492, 2.134, 11.552], [1.892, 5.659, 9.056], [3.378, 9.485, 13.164], [6.823, 12.809, 8.27], [8.529, 14.073, 1.25], [7.06, 4.219, 3.964], [12.6, 0.63, 12.978], [2.706, 3.859, 1.481], [8.679, 13.534, 11.412], [8.116, 14.451, 9.159], [14.543, 14.351, 1.256], [11.691, 5.899, 6.15], [12.547, 9.783, 6.13], [4.38, 13.157, 0.07], [3.41, 2.611, 10.547], [2.869, 2.891, 6.934], [10.666, 4.945, 13.5], [2.785, 3.774, 4.732], [13.189, 9.241, 2.443], [8.326, 1.253, 6.165], [13.271, 5.288, 10.78], [6.453, 2.583, 12.722], [11.096, 12.505, 4.692], [4.575, 13.215, 8.931], [8.001, 2.087, 3.906], [8.024, 11.348, 11.149], [0.837, 14.201, 7.908], [6.87, 4.977, 12.853], [2.031, 5.992, 4.916], [4.995, 14.147, 2.073], [0.653, 8.854, 1.516], [5.723, 11.31, 11.69], [14.349, 13.154, 3.243], [9.865, 6.651, 2.635], [9.578, 4.186, 10.403], [12.899, 3.21, 0.945], [1.994, 13.263, 3.911], [12.138, 1.364, 5.034], [5.542, 7.115, 3.585], [5.049, 6.729, 6.969], [5.11, 2.22, 7.02], [0.81, 12.693, 9.726], [8.378, 3.963, 8.441], [3.705, 8.126, 11.077], [3.214, 1.802, 0.538], [10.953, 14.509, 3.55], [3.527, 9.995, 9.476], [8.987, 12.333, 14.396], [6.153, 8.688, 7.692], [5.043, 0.349, 5.602], [14.617, 5.935, 13.858], [6.979, 13.096, 2.728], [1.47, 1.588, 13.523]]}}, "structure_relaxed_by_dft": {"cubic_cell_side_angstrom": 14.632, "positions_angstrom": {"As": [[1.326, 7.259, 10.997], [10.845, 3.129, 4.295], [3.645, 7.724, 5.275], [14.242, 11.388, 8.996], [5.559, 10.149, 13.701], [2.243, 11.262, 4.432], [0.842, 3.958, 9.619], [3.524, 13.594, 6.902]], "Se": [[14.436, 3.51, 7.462], [6.684, 8.069, 13.249], [1.043, 6.7, 1.201], [5.827, 1.413, 10.852], [1.085, 9.477, 8.383], [11.613, 6.792, 14.364], [4.973, 5.669, 0.52], [7.795, 10.151, 4.983], [9.006, 7.246, 10.372], [0.071, 2.532, 2.44], [8.485, 8.28, 1.76], [4.509, 7.624, 1.685], [12.631, 6.47, 9.815], [14.208, 12.025, 6.319], [0.358, 12.351, 13.03], [14.118, 8.479, 4.735], [2.763, 11.372, 0.971], [8.635, 12.261, 5.604], [10.935, 2.706, 1.896], [2.167, 5.604, 12.51], [12.616, 8.278, 12.816], [11.002, 10.938, 0.833], [8.457, 4.961, 14.119], [2.29, 0.872, 11.893], [3.911, 11.324, 6.186], [4.065, 10.731, 2.774], [0.109, 10.638, 11.469], [12.51, 4.895, 4.479], [9.969, 2.31, 7.119], [8.681, 5.682, 4.426], [13.639, 1.472, 8.224], [9.741, 10.077, 2.642], [6.797, 7.876, 10.858], [13.153, 6.691, 7.576], [8.171, 8.744, 6.841], [10.946, 9.789, 12.175], [10.358, 9.147, 9.992], [11.537, 0.638, 10.802], [12.886, 13.222, 13.609], [9.588, 1.797, 11.447], [1.838, 6.078, 8.968], [3.151, 9.736, 13.356], [6.821, 12.71, 8.091], [8.695, 13.822, 0.865], [6.981, 4.059, 4.066], [12.901, 0.758, 12.707], [3.269, 4.256, 1.566], [8.937, 12.933, 11.151], [8.28, 14.161, 9.04], [0.076, 0.336, 1.528], [11.324, 5.96, 6.24], [13.021, 9.992, 6.12], [4.065, 13.256, 0.028], [3.631, 2.25, 10.539], [3.169, 2.915, 7.014], [10.771, 4.82, 13.394], [3.116, 3.88, 4.805], [13.191, 8.943, 2.575], [8.368, 1.006, 6.054], [13.443, 4.432, 10.804], [6.463, 2.243, 12.914], [10.92, 12.353, 4.841], [4.694, 13.353, 8.984], [7.975, 1.954, 3.848], [7.821, 10.961, 10.873], [0.854, 0.022, 7.641], [6.921, 4.548, 12.446], [2.029, 5.917, 5.032], [5.112, 14.167, 1.864], [0.462, 8.987, 1.238], [5.567, 11.275, 11.579], [14.431, 13.661, 3.445], [9.675, 6.36, 2.4], [9.85, 3.852, 10.282], [13.021, 3.575, 1.214], [2.123, 13.605, 4.004], [12.09, 1.129, 5.031], [5.479, 7.223, 3.832], [4.948, 6.852, 7.125], [5.34, 2.064, 6.931], [1.034, 13.257, 9.517], [8.485, 3.703, 8.421], [3.47, 8.509, 11.122], [3.418, 2.199, 0.567], [11.139, 14.226, 3.466], [3.139, 10.057, 9.291], [9.267, 11.965, 14.217], [6.05, 8.787, 7.84], [5.112, 0.18, 5.524], [0.227, 5.784, 13.842], [7.053, 12.932, 2.306], [1.565, 2.198, 13.654]]}}, "run_times": ["melt and quench on a learned NEP in LAMMPS, and an anneal on PET-MAD-S 1.6, 6 runs (100 atoms): 980 to 1,199 s each on 4 vCPUs (AMD EPYC, Intel Xeon).", "r²SCAN+rVV10 relaxation in VASP, 6 runs (100 atoms): 389 to 2,600 s each on 16 vCPUs (AMD EPYC, Intel Xeon).", "r²SCAN response to a field in VASP, 4 runs (100 atoms): 1,420 to 2,636 s each on 16 vCPUs (AMD EPYC, Intel Xeon).", "r²SCAN+rVV10 force constants in VASP, 4 runs (100 atoms): 351 to 512 s each on 16 vCPUs (AMD EPYC).", "r²SCAN+rVV10 elastic constants in VASP, 6 runs (100 atoms): 729 to 1,267 s each on 16 vCPUs (AMD EPYC).", "HSE06 levels in VASP, 4 runs (100 atoms): 146 to 219 s each on 16 vCPUs (AMD EPYC).", "r²SCAN optical spectrum in VASP, 4 runs (100 atoms): 452 to 950 s each on 16 vCPUs (AMD EPYC, Intel Xeon)."]}